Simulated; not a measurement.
{"formula": "Ca2Ta2O7", "space_group": "C2/m", "property": "Bader charges", "method": {"name": "r²SCAN, with Bader's analysis of the density", "program": "our DFT code", "known_error": "In our tests on over 100 crystals, our DFT code's and VASP's mean charges of an element differed by 0.01 e in the median, and by about 0.3 e at most, in perchlorates, where our DFT code's match a calculation with all the electrons."}, "notes": ["Sites are numbered by element in the order of the structure's list, and are given only where an element's atoms differ by 0.05 e or more.", "A Bader charge is not an oxidation state: in a salt it's usually smaller, and in an alloy it also counts how the atoms share the space.", "Our own script averages the atoms' charges, and gives any maximum of the density on a bond between two like atoms of a non-metal or metalloid to those atoms.", "The values leave out spin–orbit coupling.", "The remaining notes are on the crystal's structure and ground state.", "In a wide-gap oxide of Ti, V, Nb, Ta, Mo or W, the gap in r²SCAN is typically 0 to 15% below the measured edge of absorption, by our tests."], "caution": "The crystal's structure or ground state is in some doubt; see the notes after the results.", "structure": {"cell": {"a": 6.709, "b": 9.698, "c": 5.514, "beta": 100.68}, "sites": [["Ca", "4g", 0, 0.3122, 0], ["Ta", "4i", 0.255, 0, 0.3906], ["O", "2c", 0, 0, 0.5], ["O", "4i", 0.4345, 0, 0.707], ["O", "8j", 0.2265, 0.1588, 0.2055]], "relaxed_in": "r²SCAN", "starting_structure": "a calculated one from the Alexandria database"}, "values": {"mean_charges_e": {"Ca": 1.63, "Ta": 2.91, "O": -1.3}, "charges_of_unlike_sites_e": {"O1": -1.26, "O2": -1.35, "O3": -1.28}, "mean_basin_volumes_Å3": {"Ca": 12.2, "Ta": 11.0, "O": 18.5}}, "ground_state": {"method": "r²SCAN", "program": "our DFT code", "energy_above_hull_meV_per_atom": 58, "magnetic_order": "none"}, "notes_on_the_results": {"notes": ["The remaining notes are on the crystal's structure and ground state.", "The crystal lies 58 meV per atom above another structure of this formula, one built by analogy with a form of Ca₂Nb₂O₇, in space group P2_1.", "Another structure of this formula, a measured one (COD 1001177) in space group Fd-3m, lies 42 meV per atom below the crystal."]}, "run_times": {"this_property": ["Our DFT code, r²SCAN single point with Bader charges (11 atoms, 240 k-points): 20 s on 4 vCPUs (AMD EPYC)."]}}